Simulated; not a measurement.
{"formula": "Mg2Cu4Au3", "space_group": "C2/m", "property": "orbital make-up of the electronic states", "method": {"name": "r²SCAN, with Löwdin's projections of the states", "program": "our DFT code", "known_error": "In our tests on 61 crystals, our DFT code and VASP agreed within 0.05 eV on a centre and 1 point on a share nine times in ten, but another choice of orbitals often changes a share by 10 to 60% of itself, and typically moves a centre by 0.1 eV, or by 0.3 for an early metal's d and 0.7 for a metal's p."}, "notes": ["Our DFT code projects the states on free atoms' orbitals, made orthogonal by Löwdin's method, and our own script averages over energy, so counts and shares are approximate.", "A shell's centre is the mean energy of the middle 80% of its filled states, over all its element's atoms, and its marks are the means around their 10% and 90% points. Its count includes its share of the bonds, so a formally empty shell has one too.", "Energies are from the Fermi level, and states are counted down to −12 eV. A shell may have gaps between its marks, so its centre is a mean and needn't be a level. Weight in a distant band can pull a mark far out, and the centre too.", "Densities of states are of both spins, and are converged to about 5%, except beside narrow peaks and in dips. Those at the Fermi level are averaged over about 0.1 eV, so beside a steep edge they take in its tail.", "These states are calculated without spin–orbit coupling, which would split Au 5d."], "caution": "Some of these results are doubtful; see the notes after them.", "values": {"filled_shells": {"Cu 3d": {"electrons_per_atom": 9.8, "centre_eV": -2.76, "lower_mark_eV": -4.2, "upper_mark_eV": -2.0}, "Au 5d": {"electrons_per_atom": 9.8, "centre_eV": -5.14, "lower_mark_eV": -6.4, "upper_mark_eV": -2.9}}, "states_at_the_fermi_level_per_eV_per_atom": 0.26, "mean_states_per_eV_per_atom_in_ranges_from_the_fermi_level": {"−1.5 to 0 eV": 0.32, "−0.3 to 0 eV": 0.28, "0 to 0.3 eV": 0.27, "0 to 1.5 eV": 0.25}, "shares_at_the_fermi_level_percent": {"Cu 3d": 13, "Au 5d": 7, "the rest": 80}, "states_at_the_fermi_level_per_eV_per_atom_of_its_element": {"Cu 3d": 0.078, "Au 5d": 0.057}}, "structure": {"cell": {"a": 8.739, "b": 3.908, "c": 8.205, "beta": 108.74}, "sites": [["Mg", "4i", 0.3368, 0, 0.7784], ["Cu", "4i", 0.0055, 0, 0.6691], ["Cu", "4i", 0.3306, 0, 0.1044], ["Au", "2a", 0, 0, 0], ["Au", "4i", 0.333, 0, 0.432]], "relaxed_in": "r²SCAN", "starting_structure": "a calculated one from the Alexandria database"}, "ground_state": {"method": "r²SCAN", "program": "our DFT code", "energy_above_hull_meV_per_atom": 78, "magnetic_order": "none"}, "notes_on_the_results": {"notes": ["Within 1.5 eV of the Fermi level the density of states, per eV and atom and averaged over about 0.1 eV, is highest (0.40) at −1.45 eV. Within 1.5 eV of the Fermi level it is lowest (0.19) at the upper end of that range.", "The rest of the states lies in shells that aren't named, such as most elements' outer s, or in no orbital, as between the atoms. At the Fermi level it is so large that the named shells are a poor description. Most metals' empty p shells aren't projected on, so their neighbours' counts and shares take in part of that weight."]}, "run_times": {"this_property": ["Our DFT code, r²SCAN single point with density of states (9 atoms, 10×10×10 k-mesh, 19×19×19 k-mesh for the density of states): 2.3 min on 16 vCPUs (Intel Xeon)."]}}